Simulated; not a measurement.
{"formula": "Y3MgZn2", "space_group": "P4/mmm", "property": "optical response and colour of a metal", "method": {"name": "r²SCAN", "program": "dft", "known_error": "In our tests on 21 metals, its reflectance near 633 nm missed the measured one by 4 percentage points in the median, but by 19 to 28 in copper, TiN and AuAl₂, and in an earlier test by 38 in VN."}, "notes": ["The spectrum is that of independent particles, without local fields or spin–orbit coupling. The free electrons' damping isn't calculated, but taken as 0.1 eV. The transitions between bands are smeared by 0.1 eV, and their lifetimes, which would smooth peaks and dips, are left out.", "A reflectance is a flat surface's at normal incidence, and the colour is that of its mirror reflection in daylight. They and ε are means over polarisations. The film is free-standing and has that mean ε, and the sunlight is AM1.5G. The sphere is far smaller than the wavelength, and a value for a range is a mean over photon energy. The dip is the lowest clear local minimum from 390 to 750 nm, and its place is only rough.", "These are the figures of the magnetic order that is given, and can change much with that order. The plasma energy and colour can be far off if the moments are false.", "The lowest plasmon is taken as the first energy at which ε₁ rises through zero with an ε₂ under 2, or under 5 if that zero is sharp. The strongest peak of energy loss can lie far higher. Over 8 eV ε₁ often grazes zero, so the plasmon can be many eV wide, and another zero could have counted. Its energy hasn't been tested against measurement."], "caution": "The crystal's structure or ground state is in some doubt; see the notes after the results.", "structure": {"cell": {"a": 3.597, "c": 11.271}, "sites": [["Y", "1a", 0, 0, 0], ["Y", "2g", 0, 0, 0.3093], ["Mg", "1d", 0.5, 0.5, 0.5], ["Zn", "2h", 0.5, 0.5, 0.1595]], "relaxed_in": "r²SCAN", "starting_structure": "a calculated one from the Alexandria database"}, "values": {"unscreened_plasma_energy_of_free_electrons_eV": 3.05, "least_unscreened_plasma_energy_over_polarisations_eV": 2.99, "polarisation_of_plasmon_and_onset": "none, as they are those of the mean ε", "lowest_plasmon_eV": 12.3, "interband_onset_eV": null, "reflectance_percent": {"450 nm": 48, "550 nm": 53, "633 nm": 54, "650 nm": 55}, "permittivity_at_633_nm": {"ε1": -1.9, "ε2": 18}, "dip_in_reflectance": {"wavelength_nm": 420, "reflectance_percent": 47}, "interband_ε2": {"0.5 eV": 52, "0.75 eV": 29, "1 eV": 25, "1.25 eV": 24, "1.5 eV": 24, "2 eV": 18, "3 eV": 11, "5 eV": 4.9}, "plasmonic_quality_−ε1/ε2_at_633_nm": 0.11, "colour_CIELAB": {"L*": 78, "a*": -1, "b*": 4, "C*": 4}, "sunlight_absorbed_by_an_opaque_piece_percent": 44, "daylight_through_a_10_nm_film_percent": 27, "width_of_hyperbolic_range_eV": 0.0, "absorption_of_a_small_sphere_in_water_um2_per_um3": {"400 to 700 nm": 19, "700 to 1350 nm": 5.9}, "mean_interband_ε2_from_800_to_2500_nm": 28}, "ground_state": {"method": "r²SCAN", "program": "dft", "energy_above_hull_meV_per_atom": 1, "magnetic_order": "ferromagnetic", "kind_of_order_is_decided_in_this_method": false}, "notes_on_the_results": {"notes": ["The free electrons' plasma energy is 3.05 eV (3.0 across c and 3.2 along c). The mean ε₁ first rises through zero at 0.92 eV, but with an ε₂ of 25 that is too damped to count as a plasmon. The lowest zero that is sharp, or has little loss, is the plasmon at 12.30 eV.", "Up to 8 eV, the mean ε₂ of the transitions between bands has a local peak of 5.7 at 6.3 eV. It is already over 1 at 0.3 eV, the lowest energy that is looked at, so no onset is given. A clear window, in which it stays under 1 just above the plasmon, is looked for only where the plasmon lies under 5 eV.", "The absorption of a small sphere of it in water has no strong, clear peak between 0.5 and 5 eV, but rises to 92 μm² per μm³ by 5 eV. The sphere's plasmon needs ε₁ near −3.5 and a small ε₂.", "From 2.91 eV to 3.07 eV, ε₁ is negative for one polarisation and positive for another, and that is the widest of several such stretches. But to count as hyperbolic it has to be larger in size than ε₂ in both, and no such range is 0.05 eV wide. Within that stretch it comes nearest at 3.00 eV, where ε is 0.16 + 11i across c and −4.2 + 9.5i along c.", "The remaining notes are on the crystal's structure and ground state.", "The magnetic order is undecided, since the lowest states are too close to rank with confidence. DFT often gives a metal weak moments that the real one lacks, so this one's may not be real."]}, "run_times": {"this_property": ["r²SCAN single point with independent-particle optics (6 atoms, 588 k-points, 147-point k-mesh for the optics, 92 bands, k·p interpolation between the k-points, spin-polarised): 1.8 min on 4 vCPUs (AMD EPYC)."]}}